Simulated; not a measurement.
{"material": "amorphous Hf₆₅Zr₃₅ oxynitride with 39% N", "family": "amorphous high-κ oxides", "design": {"base": "Hf", "second": "Zr", "second_percent": 35, "third": null, "third_percent": 0, "fourth": null, "fourth_percent": 0, "nitrogen": 39}, "nominal_atomic_percent": {"Hf": 24.31, "N": 24.41, "O": 38.18, "Zr": 13.09}, "method": "One cell of this glass, which learned potentials quenched from the melt and DFT then relaxed. One cell's values scatter about the glass's. Springs kept the hot anions from pairing. So fast a quench leaves more disorder than a real glass has, and the composition may really crystallise or unmix. VASP then calculated the cells in r²SCAN+rVV10 at one k-point, without spin. A cell counts as relaxed if no force is over 0.15 eV/Å. A learned potential proposes how the ions follow a strain or a field, and directions in which it slides are pinned. That can leave one cell's modulus a fifth too high. The moduli are Voigt's averages, an upper bound. Neighbours are counted within 1.32 times the cation's usual distance to its three nearest anions, and their means are over the cations. The mean bond length averages each kind of bond's median. The formation energy is from the elements' crystals and molecules, whose runs had their own cutoff and k-meshes, with no correction. The electrons' responses are plain r²SCAN's. The spectrum is of independent electrons on a finer mesh, with the empty bands raised by HSE06's shift. Tauc's line is fitted where α is 30,000 to 200,000 per cm, and no gap is given where it ends well below the cells' lowest transitions. The index is at 633 nm, from ε∞ in a finite field, with that spectrum's dispersion.", "check_against_measurements": {"summary": "Against measurements on dense films and bulk glasses of oxides and oxynitrides, this method's mean error, and its root-mean-square error in a change, were: density 1% low and 5% (45 cases); Young's modulus 18% low and 21% (29 cases); index 1% high and 3% (34 cases); dielectric constant κ 3% low and 37% (76 cases); Tauc gap 13% low and 23% (31 cases, and 1 with no value). Over amorphous materials of all sorts, they were 1% high and 2% for 50 bond lengths, and 1% high and 13% for 53 coordination numbers. No formation energy or thermal conductivity was compared.", "properties": {"density": {"bar": "met", "least_change_taken_as_resolved": "12%"}, "Young's modulus": {"bar": "missed, with an error in a change of 21% (23% among films), against a bar of 11% and 64% for predicting no change", "least_change_taken_as_resolved": "26%"}, "refractive index": {"bar": "missed, with an error in a change of 4.1% among films, against a bar of 3.5% and 19% for predicting no change", "least_change_taken_as_resolved": "7%"}, "dielectric constant κ": {"bar": "missed, with an error in a change of 37% (45% among films), against a bar of 15% and 90% for predicting no change", "least_change_taken_as_resolved": "57%"}, "Tauc gap": {"bar": "missed, with an error in a change of 23%, against a bar of 9% and 39% for predicting no change", "least_change_taken_as_resolved": "26%"}, "mean bond length": {"bar": "missed, with an error in a change of 2.7% among films, against a bar of 2% and 22% for predicting no change", "least_change_taken_as_resolved": "4%"}, "mean coordination number": {"bar": "missed, with an error in a change of 13% (15% among films), against a bar of 10% and 69% for predicting no change", "least_change_taken_as_resolved": "17%"}}}, "known_limit": "In the comparison with measurements, five of nine films with much La or Zr had a calculated κ of 1.6 to 1.8 times the measured one, though two of LaLuO₃ had a third too little. So a rise in κ that comes from adding either may not be real.", "atoms_in_the_cell": {"Hf": 24, "N": 24, "O": 38, "Zr": 13}, "density_g_per_cm3": 8.202, "youngs_modulus_gpa": 163.712, "mean_coordination": 5.919, "mean_bond_length_angstrom": 2.138, "formation_energy_ev_per_atom": -2.881, "bulk_modulus_gpa": 152.564, "shear_modulus_gpa": 61.958, "failures": [], "structure_from_the_learned_potential": {"cubic_cell_side_angstrom": 10.91, "positions_angstrom": {"Hf": [[10.221, 10.319, 7.641], [6.372, 6.497, 10.838], [0.163, 2.227, 9.997], [6.572, 0.224, 1.259], [6.135, 3.121, 7.335], [9.109, 5.414, 1.637], [9.797, 5.111, 4.718], [1.464, 4.216, 6.774], [1.216, 10.11, 0.093], [0.267, 10.17, 4.771], [6.497, 3.463, 2.542], [3.714, 0.578, 2.903], [1.458, 4.589, 1.723], [3.359, 7.616, 10.853], [3.47, 4.309, 10.03], [7.521, 0.181, 9.21], [8.746, 1.886, 4.259], [3.756, 0.681, 9.984], [3.001, 0.59, 6.101], [4.131, 6.104, 7.658], [4.081, 6.286, 2.614], [8.666, 8.033, 4.542], [5.501, 8.845, 3.773], [9.511, 2.475, 7.246]], "N": [[6.217, 10.567, 7.594], [6.979, 9.262, 5.285], [5.033, 7.459, 1.298], [4.523, 6.302, 9.722], [1.452, 3.744, 10.736], [0.587, 5.689, 5.708], [6.975, 4.808, 1.074], [2.894, 7.659, 7.084], [0.311, 9.357, 9.21], [8.377, 6.327, 5.765], [8.133, 10.299, 0.25], [0.039, 3.525, 8.253], [8.538, 9.422, 8.365], [2.194, 2.522, 5.77], [7.804, 0.619, 2.962], [1.324, 10.319, 6.568], [4.339, 7.345, 4.371], [6.015, 6.684, 7.026], [9.495, 1.117, 8.797], [3.326, 5.11, 5.837], [0.106, 5.975, 0.926], [9.698, 6.564, 3.277], [4.383, 10.524, 4.763], [8.24, 3.785, 3.499]], "O": [[10.296, 3.146, 5.369], [5.019, 2.064, 3.238], [8.372, 7.027, 0.616], [7.255, 7.551, 9.273], [4.201, 2.542, 10.376], [9.876, 9.269, 3.287], [10.856, 0.771, 0.713], [4.648, 4.049, 8.186], [6.98, 4.98, 9.36], [8.133, 3.965, 7.357], [3.495, 0.063, 7.981], [9.72, 6.526, 8.987], [6.96, 7.345, 3.553], [3.119, 9.444, 10.017], [2.024, 6.252, 3.0], [10.468, 9.013, 0.868], [1.729, 6.988, 9.873], [9.951, 0.764, 6.004], [1.956, 0.503, 3.995], [5.974, 4.099, 5.572], [2.585, 3.226, 3.123], [9.889, 9.02, 5.915], [2.025, 8.548, 1.315], [2.284, 4.985, 8.461], [1.259, 8.49, 4.164], [6.9, 2.149, 8.971], [10.907, 3.937, 2.973], [9.494, 3.706, 0.016], [4.802, 1.922, 6.244], [5.113, 10.156, 2.232], [3.312, 5.258, 0.968], [10.452, 0.977, 3.472], [7.568, 1.835, 5.939], [2.935, 0.379, 1.024], [5.141, 4.786, 3.378], [5.658, 0.067, 10.33], [1.649, 0.911, 9.689], [6.723, 2.189, 0.93]], "Zr": [[6.215, 6.062, 5.071], [6.851, 8.71, 7.353], [0.987, 2.42, 4.056], [9.24, 8.364, 10.074], [7.582, 3.438, 10.47], [8.051, 5.954, 7.888], [0.481, 5.467, 9.739], [4.011, 3.476, 4.869], [2.181, 9.217, 8.115], [9.49, 10.704, 1.846], [6.186, 0.284, 5.688], [0.422, 7.682, 2.357], [2.26, 6.951, 5.249]]}}, "structure_relaxed_by_dft": {"cubic_cell_side_angstrom": 10.91, "positions_angstrom": {"Hf": [[10.223, 10.33, 7.654], [6.4, 6.497, 10.854], [0.162, 2.243, 10.025], [6.552, 0.219, 1.264], [6.131, 3.108, 7.319], [9.113, 5.378, 1.652], [9.789, 5.129, 4.746], [1.458, 4.212, 6.776], [1.216, 10.112, 0.098], [0.259, 10.179, 4.777], [6.503, 3.435, 2.545], [3.693, 0.563, 2.899], [1.459, 4.587, 1.713], [3.371, 7.618, 10.85], [3.479, 4.307, 10.016], [7.502, 0.184, 9.218], [8.749, 1.899, 4.27], [3.739, 0.673, 9.973], [2.993, 0.577, 6.111], [4.148, 6.099, 7.665], [4.078, 6.262, 2.602], [8.666, 8.05, 4.532], [5.486, 8.829, 3.76], [9.507, 2.481, 7.253]], "N": [[6.183, 10.548, 7.608], [6.963, 9.251, 5.289], [5.034, 7.462, 1.308], [4.527, 6.294, 9.725], [1.464, 3.76, 10.72], [0.596, 5.702, 5.717], [6.991, 4.792, 1.084], [2.927, 7.658, 7.064], [0.296, 9.355, 9.224], [8.379, 6.352, 5.763], [8.127, 10.297, 0.259], [0.033, 3.539, 8.259], [8.531, 9.444, 8.383], [2.205, 2.519, 5.757], [7.791, 0.641, 2.97], [1.323, 10.29, 6.579], [4.369, 7.303, 4.382], [6.045, 6.656, 7.028], [9.493, 1.128, 8.806], [3.324, 5.106, 5.839], [0.113, 5.987, 0.913], [9.713, 6.558, 3.28], [4.377, 10.513, 4.751], [8.242, 3.799, 3.508]], "O": [[10.316, 3.168, 5.375], [4.998, 2.043, 3.211], [8.382, 7.008, 0.622], [7.261, 7.561, 9.277], [4.209, 2.534, 10.36], [9.876, 9.271, 3.294], [10.844, 0.781, 0.709], [4.655, 4.052, 8.177], [6.999, 4.991, 9.375], [8.126, 3.976, 7.342], [3.476, 0.06, 7.987], [9.723, 6.536, 8.986], [6.975, 7.36, 3.542], [3.12, 9.452, 10.016], [2.027, 6.245, 3.003], [10.474, 9.029, 0.883], [1.732, 7.042, 9.812], [9.991, 0.79, 6.011], [1.95, 0.499, 4.015], [5.979, 4.08, 5.555], [2.578, 3.242, 3.108], [9.855, 9.058, 5.915], [2.028, 8.536, 1.304], [2.294, 4.99, 8.454], [1.263, 8.502, 4.159], [6.909, 2.152, 8.946], [10.889, 3.928, 2.942], [9.499, 3.666, 0.058], [4.79, 1.913, 6.259], [5.093, 10.147, 2.223], [3.3, 5.284, 0.942], [10.448, 0.984, 3.467], [7.571, 1.822, 5.946], [2.916, 0.372, 1.021], [5.146, 4.77, 3.367], [5.649, 0.076, 10.34], [1.638, 0.913, 9.695], [6.734, 2.178, 0.911]], "Zr": [[6.22, 6.052, 5.058], [6.866, 8.707, 7.357], [0.983, 2.433, 4.05], [9.238, 8.373, 10.095], [7.586, 3.432, 10.461], [8.051, 5.955, 7.889], [0.494, 5.499, 9.718], [4.01, 3.484, 4.874], [2.173, 9.181, 8.131], [9.491, 10.711, 1.854], [6.175, 0.266, 5.691], [0.424, 7.672, 2.36], [2.263, 6.967, 5.242]]}}, "run_times": ["melt and quench on the learned potential PET-MAD-S 1.6 (with VASP's single points, to correct its pressure), 6 runs (96 to 99 atoms): 5,816 to 9,244 s each on 4 vCPUs (AMD EPYC).", "r²SCAN+rVV10 relaxation in VASP, 6 runs (96 to 99 atoms): 482 to 1,111 s each on 16 vCPUs (AMD EPYC).", "r²SCAN response to a field in VASP, 4 runs (99 atoms): 1,051 to 2,185 s each on 16 vCPUs (AMD EPYC, Intel Xeon).", "r²SCAN+rVV10 force constants in VASP, 4 runs (99 atoms): 719 to 948 s each on 16 vCPUs (AMD EPYC, Intel Xeon).", "r²SCAN+rVV10 elastic constants in VASP, 6 runs (96 to 99 atoms): 870 to 1,557 s each on 16 vCPUs (AMD EPYC, Intel Xeon).", "HSE06 levels in VASP, 4 runs (99 atoms): 252 to 397 s each on 16 vCPUs (AMD EPYC, Intel Xeon).", "r²SCAN optical spectrum in VASP, 4 runs (99 atoms): 683 to 899 s each on 16 vCPUs (AMD EPYC, Intel Xeon)."]}